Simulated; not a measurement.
{"formula": "Ni3Bi2", "space_group": "P-3m1", "property": "Bader charges", "method": {"name": "r²SCAN+rVV10, with Bader's analysis of the density", "program": "our DFT code", "known_error": "In our tests on over 100 crystals, our DFT code's and VASP's mean charges of an element differed by 0.01 e in the median, and by about 0.3 e at most, in perchlorates, where our DFT code's match a calculation with all the electrons."}, "notes": ["Sites are numbered by element in the order of the structure's list, and are given only where an element's atoms differ by 0.05 e or more.", "A Bader charge is not an oxidation state: in a salt it's usually smaller, and in an alloy it also counts how the atoms share the space.", "Our own script averages the atoms' charges, and gives any maximum of the density on a bond between two like atoms of a non-metal or metalloid to those atoms.", "Electrons between the atoms, as in an electride, count as an atom's unless the density has a maximum there.", "The values leave out spin–orbit coupling."], "structure": {"cell": {"a": 4.003, "c": 6.837}, "sites": [["Ni", "1a", 0, 0, 0], ["Ni", "2d", "1/3", "2/3", 0.1036], ["Bi", "2d", "1/3", "2/3", 0.7172]], "relaxed_in": "r²SCAN+rVV10", "starting_structure": "a calculated one from the Open Quantum Materials Database"}, "values": {"mean_charges_e": {"Ni": -0.17, "Bi": 0.26}, "charges_of_unlike_sites_e": {"Ni1": -0.06, "Ni2": -0.23}, "mean_basin_volumes_Å3": {"Ni": 12.5, "Bi": 28.7}}, "ground_state": {"method": "r²SCAN+rVV10", "program": "our DFT code", "energy_above_hull_meV_per_atom": 82, "magnetic_order": "none"}, "run_times": {"this_property": ["Our DFT code, r²SCAN+rVV10 single point with Bader charges (5 atoms, 1,125 k-points): 31 s on 4 vCPUs (Intel Xeon)."]}}